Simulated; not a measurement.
{"formula": "Sc2Rh5B4", "space_group": "Fmmm", "property": "plasma frequency and Fermi velocity", "method": {"name": "r²SCAN", "program": "The DFT code and BoltzTraP2 26.3.1", "known_error": "In our tests on 28 metals, its plasma frequencies missed the measured ones by 13% in the median and were mostly too high, most of all in the magnets Fe and FeSn, at 1.7 and 2.6 times the measured."}, "notes": ["BoltzTraP2 interpolated the bands from 264 irreducible k-points. The sums over the Fermi surface are at 300 K, without spin–orbit coupling. The plasma frequency is Drude's, unscreened. All electrons are taken to have one mean free path λ, which isn't calculated. Correlations that make electrons heavier are left out."], "values": {"plasma_frequency_eV": 3.2, "rms_fermi_velocity_1e5_m_per_s": 3.93, "resistivity_times_mean_free_path_1e-16_ohm_m2": 20.3, "lowest_plasma_frequency_eV": 2.63, "highest_plasma_frequency_eV": 3.57, "resistivity_times_mean_free_path_along_best_axis_1e-16_ohm_m2": 15.6, "resistivity_times_mean_free_path_along_worst_axis_1e-16_ohm_m2": 27.1}, "structure": {"cell": {"a": 5.348, "b": 9.396, "c": 11.193}, "sites": [["Sc", "8i", 0, 0, 0.3604], ["Rh", "4a", 0, 0, 0], ["Rh", "8e", 0.25, 0.25, 0], ["Rh", "8f", 0.25, 0.25, 0.25], ["B", "16m", 0, 0.1504, 0.1362]], "relaxed_in": "r²SCAN", "starting_structure": "a calculated one from the Alexandria database"}, "ground_state": {"method": "r²SCAN", "program": "dft", "energy_above_hull_meV_per_atom": 47, "magnetic_order": "none"}, "notes_on_the_results": {"notes": ["The plasma frequency is 3.57 eV along b, 3.31 along c and 2.63 along a, with a root mean square of 3.20. On their own k-mesh, these sums have 0.32 states per eV and atom at the Fermi level.", "The resistivity times λ is 15.6 × 10⁻¹⁶ Ω m² along b, 21.5 along c and 27.1 along a, with a harmonic mean of 20.3."]}, "run_times": {"this_property": ["r²SCAN single point with band energies, 3 runs (11 atoms, 360 k-points): from 6 s (bands at 264 k-points) to 23 s (bands at 320 k-points) on 16 vCPUs, summing to 41 s.", "BoltzTraP2, band interpolation and Boltzmann transport, 2 runs (11 atoms): 4 s (6 bands, 99 irreducible k-points) and 5 s (7 bands, 264 irreducible k-points) on 4 vCPUs (AMD EPYC).", "Together these used 12 vCPU-minutes."]}}